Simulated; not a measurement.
{"formula": "Na6PdF12", "space_group": "P-1", "property": "electric field gradients and quadrupole couplings", "method": {"name": "r²SCAN", "program": "dft", "known_error": "In our tests on 74 crystals, none a known magnet or with a U, 83 quadrupole couplings lay typically 10% from the measured ones, but small ones can be far off, and in four salts with nearly degenerate d orbitals Fe's Mössbauer splittings were mostly 1.6 to 3 times too large."}, "notes": ["The gradients are for atoms at rest. Vzz is the tensor's principal value of largest size. A coupling is the size of eQVzz/h, for the isotope's tabulated quadrupole moment Q (Stone, IAEA, INDC(NDS)-0833, 2021). A site's number counts its element's sites in the structure's order.", "The gradients are those of the magnetic state, whose order, uneven filling of the orbitals or slight distortion can give a site a gradient or an asymmetry that the structure's symmetry forbids. Where it makes a site's atoms differ, the largest is given. An NQR line leaves out the hyperfine field of that order, which would split it.", "The remaining notes are on the crystal's structure and ground state.", "Where the moments lie on non-metals, the gap in r²SCAN can be far narrower than a hybrid functional's.", "r²SCAN can choose the wrong magnetic order, or give one to a crystal that really has none."], "caution": "Some of these results are doubtful; see the notes after them.", "values": {"sites": {"Na1": {"Vzz_1e21_V_per_m2": 1.23, "asymmetry": 0.73, "Vzz_axis": "at 88° to its shortest bond (to F)", "isotope": "23Na", "quadrupole_coupling_size_MHz": 3.1, "highest_NQR_line_MHz": 1.68}, "Na2": {"Vzz_1e21_V_per_m2": 1.01, "asymmetry": 0.27, "Vzz_axis": "at 76° to its shortest bond (to F)", "isotope": "23Na", "quadrupole_coupling_size_MHz": 2.53, "highest_NQR_line_MHz": 1.28}, "Na3": {"Vzz_1e21_V_per_m2": -1.46, "asymmetry": 0.45, "Vzz_axis": "towards a neighbouring F", "isotope": "23Na", "quadrupole_coupling_size_MHz": 3.67, "highest_NQR_line_MHz": 1.9}, "Pd": {"Vzz_1e21_V_per_m2": null}, "F1": {"Vzz_1e21_V_per_m2": 20.9, "asymmetry": 0.04}, "F2": {"Vzz_1e21_V_per_m2": 21.3, "asymmetry": 0.03}, "F3": {"Vzz_1e21_V_per_m2": 25.8, "asymmetry": 0.06}, "F4": {"Vzz_1e21_V_per_m2": 21.4, "asymmetry": 0.05}, "F5": {"Vzz_1e21_V_per_m2": 4.61, "asymmetry": 0.31}, "F6": {"Vzz_1e21_V_per_m2": 21.2, "asymmetry": 0.02}}}, "structure": {"cell": {"a": 6.347, "b": 6.42, "c": 6.508, "alpha": 101.87, "beta": 93.74, "gamma": 99.65}, "sites": [["Na", "2i", 0.1613, 0.2822, 0.6085], ["Na", "2i", 0.3041, 0.6002, 0.1259], ["Na", "2i", 0.3821, 0.8286, 0.7068], ["Pd", "1a", 0, 0, 0], ["F", "2i", 0.0321, 0.9365, 0.7034], ["F", "2i", 0.0432, 0.2964, 0.9763], ["F", "2i", 0.1293, 0.5619, 0.4386], ["F", "2i", 0.3, 0.9966, 0.0506], ["F", "2i", 0.4103, 0.5325, 0.8024], ["F", "2i", 0.4726, 0.1449, 0.5943]], "relaxed_in": "r²SCAN", "starting_structure": "a calculated one from the Alexandria database"}, "ground_state": {"method": "r²SCAN", "program": "dft", "energy_above_hull_meV_per_atom": 30, "magnetic_order": "antiferromagnetic", "kind_of_order_is_decided_in_this_method": false}, "notes_on_the_results": {"notes": ["In 10²¹ V/m², Vzz comes out as −2.33 (asymmetry 0.80) at Pd. That isn't given as a value, since it's what is left of large parts that cancel, on which our codes have disagreed.", "Where the asymmetry is near 1, Vzz's sign and axis say little.", "The remaining notes are on the crystal's structure and ground state.", "The crystal's relaxation began in space group R-3 with 19 atoms in the primitive cell, and didn't keep that symmetry.", "The magnetic order is undecided, since the lowest states are too close to rank with confidence.", "Against the structure on which the magnetic orders were first compared, the lowest one's relaxation strains the crystal by up to 5.7% and shifts atoms by up to 0.24 Å."]}, "run_times": {"this_property": ["r²SCAN single point with electric field gradients (38 atoms, 6×6×6 k-mesh, spin-polarised): 2.8 min on 16 vCPUs (Intel Xeon)."]}}